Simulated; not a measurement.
{"formula": "MnCu6Au12", "space_group": "R-3", "property": "relaxed structure and formation energy", "method": {"name": "r²SCAN", "program": "our DFT code", "known_error": "On magnetic metals in our tests, it missed measured formation enthalpies by 0.08 eV per atom and volumes by 2% on average. Its competing phases and elements may have used any of our builds. Put on one zero, their energies agreed within 0.13 meV per atom in nine of ten, but about one magnetic run in fifty ended in another state."}, "notes": ["A learned potential took the relaxation's first steps, and DFT finished it. No distortion of lower symmetry was looked for, except any that an order of spins or orbitals brings, so the crystal may be unstable against one.", "The values with spin–orbit coupling rest on a further run, with no atom moved and the spins started along c. All the others leave it out. In our tests on six compounds, our DFT code and VASP differed by 0.01 eV per atom on average in the coupling's effect on the formation energy.", "The hull is built from a list of measured and predicted phases of these elements, in the same method. Most of those were relaxed by a learned potential and then loosely by DFT, which in a few left the potential's cell as it was.", "In our tests the cohesive energies of 22 transition metals missed by 0.4 eV per atom on average, and a compound carries its elements' errors in proportion.", "The states at the Fermi level are averaged over about 0.1 eV.", "A label such as Au1 counts that element's sites, in the structure's order.", "The formation energy is relative to antiferromagnetic δ-Mn (lower in r²SCAN than its usual form), fcc Cu and fcc Au.", "Our list of phases has no other structure of this formula, so none was compared.", "r²SCAN can give a metal moments that are too large, or that the real one lacks, and can choose the wrong order."], "caution": "Some of these results are doubtful; see the notes after them.", "values": {"formation_energy_eV_per_atom": -0.063, "energy_above_hull_meV_per_atom": 27, "cohesive_energy_eV_per_atom": 3.62, "band_gap_eV": 0.0, "states_at_fermi_level_per_eV_per_atom": 0.26, "unenhanced_sommerfeld_coefficient_mJ_per_K2_per_mol_of_atoms": 0.62, "density_g_per_cm3": 15.64, "volume_Å3_per_atom": 15.65, "magnetic_order": "antiferromagnetic", "kind_of_order_is_decided_in_this_method": true, "net_moment_μB_per_formula_unit": 0.0, "formation_energy_with_spin_orbit_eV_per_atom": -0.076, "band_gap_with_spin_orbit_eV": 0.0, "states_at_fermi_level_with_spin_orbit_per_eV_per_atom": 0.27, "dimensions_of_bonding": 3, "is_polar": false, "nearest_neighbours_Å": {"Cu–Au": 2.68, "Mn–Au": 2.85}, "neighbours": {"Mn": "12 Au (6 at 2.85 and 6 at 2.86 Å) [cuboctahedron]", "Cu": "9 Au at 2.68 to 2.97 Å and 3 Cu (2 at 2.76 and 1 at 2.86 Å) [cuboctahedron]", "Au1": "4 Cu at 2.68 to 2.97 Å, 7 Au at 2.75 to 2.93 Å and 1 Mn at 2.85 Å [cuboctahedron]", "Au2": "5 Cu at 2.75 to 2.81 Å, 6 Au at 2.75 to 2.93 Å and 1 Mn at 2.86 Å [cuboctahedron]"}, "shortest_distances_of_other_pairs_Å": {"Mn–Cu": 3.98}, "lowest_mixture_of_other_formulas": [{"formula": "Cu2Au3", "space_group": "I4/mmm", "share_of_atoms": 0.526, "formation_energy_eV_per_atom": -0.05, "structure_is_from": "Alexandria"}, {"formula": "MnAu4", "space_group": "I4/m", "share_of_atoms": 0.263, "formation_energy_eV_per_atom": -0.199, "structure_is_from": "the Materials Project"}, {"formula": "CuAu", "space_group": "P4/mmm", "share_of_atoms": 0.21, "formation_energy_eV_per_atom": -0.055, "structure_is_from": "the Materials Project"}], "energy_above_that_mixture_meV_per_atom": 27}, "structure": {"cell": {"a": 12.241, "c": 6.873}, "sites": [["Mn", "3a", 0, 0, 0], ["Cu", "18f", 0.0332, 0.283, 0.3288], ["Au", "18f", 0.0049, 0.1389, 0.6633], ["Au", "18f", 0.065, 0.5585, 0.6705]], "relaxed_in": "r²SCAN", "before_relaxation": {"source": "a calculated one from the Alexandria database", "space_group": "R-3", "cell": {"a": 12.372, "c": 6.961}, "sites": [["Mn", "3a", 0, 0, 0], ["Cu", "18f", 0.0336, 0.2829, 0.3301], ["Au", "18f", 0.0065, 0.1392, 0.6641], ["Au", "18f", 0.0658, 0.5587, 0.6702]]}}, "notes_on_the_results": {"notes": ["A non-collinear magnetic order, of which none was calculated, is likely to be lower."]}, "run_times": {"relaxation_and_ground_state": ["The learned potential PET-OMat, first guess at the structure, which DFT may not use (19 atoms): 10 s on 4 vCPUs (AMD EPYC).", "Our DFT code, r²SCAN single point (19 atoms, 32 k-points, spin-polarised): 58 s on 4 vCPUs (Intel Xeon).", "Our DFT code, r²SCAN single point, 9 runs (spin-polarised): from 16 s (19 atoms, 5×5×5 k-mesh, light settings) to 3.0 min (38 atoms, 160 k-points) on 16 vCPUs (Intel Xeon), summing to 8.9 min.", "Our DFT code, r²SCAN relaxation, 4 runs (spin-polarised): from 49 s (19 atoms, 135 k-points, 5 steps) to 4.4 min (38 atoms, 160 k-points, 4 steps) on 16 vCPUs (Intel Xeon), summing to 8.0 min.", "Our DFT code, r²SCAN single point with band energies, 2 runs (38 atoms, 160 k-points, bands at 119 k-points, spin-polarised): 7.4 to 9.0 min each on 16 vCPUs (Intel Xeon).", "Our DFT code, r²SCAN single point with density of states (38 atoms, 40 k-points, 320-point k-mesh for the density of states, spin-polarised): 4.2 min on 16 vCPUs (Intel Xeon).", "Our DFT code, r²SCAN+SOC single point with density of states (38 atoms, 40 k-points, 320-point k-mesh for the density of states): 30 min on 16 vCPUs (Intel Xeon).", "Together these used 18 vCPU-hours."]}}